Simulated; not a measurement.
{"formula": "La8CoRhIr2", "space_group": "P2/m", "property": "Mössbauer parameters", "of": {"nucleus": "193Ir"}, "method": {"name": "r²SCAN", "program": "dft", "known_error": "These runs use's own PAW data, which differ from the ground state's."}, "notes": ["Spin–orbit coupling is left out, which can move the gradients at and beside Ir. In our tests it moved some heavy elements' by next to nothing, and Bi's in Bi₂Se₃ by over half.", "The remaining notes are on the crystal's structure and ground state.", "r²SCAN puts the magnetic metals Cr, Fe and Co too low in energy beside many of their compounds, so one that has been made can seem unstable, most of all where that element is among its competing phases."], "structure": {"cell": {"a": 6.791, "b": 8.504, "c": 6.829, "beta": 91.46}, "sites": [["La", "2m", 0.2951, 0, 0.6846], ["La", "2n", 0.2965, 0.5, 0.6802], ["La", "4o", 0.1986, 0.2404, 0.1779], ["Co", "1a", 0, 0, 0], ["Rh", "1b", 0, 0.5, 0], ["Ir", "2l", 0.5, 0.2495, 0.5]], "relaxed_in": "r²SCAN", "starting_structure": "a calculated one from the Alexandria database"}, "values": {"sites": {"Ir": {"isomer_shift_mm_per_s": 3.76, "quadrupole_splitting_mm_per_s": -2.98, "Vzz_1e21_V_per_m2": -18.2, "asymmetry": 0.6, "Vzz_axis": "towards a neighbouring La"}}}, "ground_state": {"method": "r²SCAN", "program": "dft", "energy_above_hull_meV_per_atom": 46, "magnetic_order": "none"}, "notes_on_the_results": {"notes": ["The parameters are for atoms at rest. Velocities are for the γ ray of 73 keV. The splitting has the sign of eQVzz, for the ground level's tabulated quadrupole moment Q of +751 mb (Stone, IAEA, INDC(NDS)-0833, 2021).", "By Löwdin's projections in the DFT code, Ir's d orbitals hold 8.10 electrons, and dxy + dx²−y² − (dxz + dyz)/2 − dz² is +0.01, with z along the axis of Vzz. These counts move charge from anions to cations, so they compare only between sites with like neighbours, and to about 0.03 electron. A positive imbalance makes Vzz more positive, but uneven p orbitals, which aren't counted, often outweigh it.", "The isomer shift is against Ir metal, from the density at the nucleus by a straight line that is fitted to the measured shifts of 7 sites. So few sites make the known error itself unsure, and five of them are complex ions, which we calculated in salts of our own choice."]}, "run_times": {"this_property": ["r²SCAN single point with electric field gradients (12 atoms, 490 k-points): 4.0 min on 4 vCPUs (Intel Xeon).", "r²SCAN single point with electric field gradients on a coarser k-mesh as a check (12 atoms, 216 k-points): 2.5 min on 4 vCPUs (Intel Xeon).", "r²SCAN single point (12 atoms, 216 k-points): 32 s on 16 vCPUs (AMD EPYC).", "Together these used 35 vCPU-minutes."]}}